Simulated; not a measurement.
{"formula": "Ba2Pd3In6", "space_group": "P-62m", "property": "relaxed structure and formation energy", "method": {"name": "r²SCAN", "program": "dft", "known_error": "On alloys and other crystals with few anions or none in our tests, it missed measured formation enthalpies by 0.05 eV per atom and volumes by 1.5% on average. Its competing phases and elements may have used any of our builds. Put on one zero, their energies agreed within 0.13 meV per atom in nine of ten, but about one magnetic run in fifty ended in another state."}, "notes": ["A learned potential took the relaxation's first steps, and DFT finished it. No distortion of lower symmetry was looked for, except any that an order of spins or orbitals brings, so the crystal may be unstable against one.", "The hull is built from a list of measured and predicted phases of these elements, in the same method. Most of those were relaxed by a learned potential and then loosely by DFT, which in a few left the potential's cell as it was.", "In our tests the cohesive energies of 22 transition metals missed by 0.4 eV per atom on average, and a compound carries its elements' errors in proportion.", "The states at the Fermi level are averaged over about 0.1 eV.", "A label such as In1 counts that element's sites, in the structure's order.", "The formation energy is relative to bcc Ba, fcc Pd (ferromagnetic in r²SCAN, unlike the real metal; the moments lower that metal by about 10 meV per Pd atom) and tetragonal In.", "Our list of phases has no other structure of this formula, so none was compared."], "structure": {"cell": {"a": 8.419, "c": 4.698}, "sites": [["Ba", "2c", "1/3", "2/3", 0], ["Pd", "3g", 0.3665, 0, 0.5], ["In", "3f", 0.202, 0, 0], ["In", "3g", 0.6987, 0, 0.5]], "relaxed_in": "r²SCAN", "before_relaxation": {"source": "a calculated one from the Alexandria database", "space_group": "P-62m", "cell": {"a": 8.454, "c": 4.781}, "sites": [["Ba", "2c", "1/3", "2/3", 0], ["Pd", "3g", 0.3665, 0, 0.5], ["In", "3f", 0.2036, 0, 0], ["In", "3g", 0.6995, 0, 0.5]]}}, "values": {"formation_energy_eV_per_atom": -0.58, "energy_above_hull_meV_per_atom": 63, "cohesive_energy_eV_per_atom": 3.38, "band_gap_eV": 0.0, "states_at_fermi_level_per_eV_per_atom": 0.45, "unenhanced_sommerfeld_coefficient_mJ_per_K2_per_mol_of_atoms": 1.05, "density_g_per_cm3": 7.39, "volume_Å3_per_atom": 26.22, "magnetic_order": "none", "dimensions_of_bonding": 3, "is_polar": false, "nearest_neighbours_Å": {"Pd–In": 2.73, "Ba–In": 3.49}, "neighbours": {"Ba": "9 In (3 at 3.49 and 6 at 3.77 Å) and 6 Pd at 3.56 Å", "Pd": "5 In (2 at 2.73, 1 at 2.80 and 2 at 2.85 Å) and 4 Ba at 3.56 Å", "In1": "2 Pd at 2.73 Å, 6 In (2 at 2.95 and 4 at 3.25 Å) and 2 Ba at 3.49 Å", "In2": "3 Pd (1 at 2.80 and 2 at 2.85 Å), 4 In at 3.25 Å and 4 Ba at 3.77 Å"}, "lowest_mixture_of_other_formulas": [{"formula": "BaPdIn2", "space_group": "Cmcm", "share_of_atoms": 0.606, "formation_energy_eV_per_atom": -0.685, "structure_is_from": "the Materials Project"}, {"formula": "Pd2In3", "space_group": "P-3m1", "share_of_atoms": 0.303, "formation_energy_eV_per_atom": -0.556, "structure_is_from": "the Materials Project"}, {"formula": "BaIn2", "space_group": "Imma", "share_of_atoms": 0.091, "formation_energy_eV_per_atom": -0.655, "structure_is_from": "the Materials Project"}], "energy_above_that_mixture_meV_per_atom": 63}, "notes_on_the_results": {"notes": ["No moments survive from a start with parallel spins."]}, "run_times": {"relaxation_and_ground_state": ["The learned potential PET-MAD, first guess at the structure, which DFT may not use (11 atoms): 12 s on 4 vCPUs (Intel Xeon).", "r²SCAN single point, 4 runs (11 atoms): from 15 s (200 k-points, light settings) to 33 s (396 k-points) on 4 vCPUs (AMD EPYC), summing to 97 s.", "r²SCAN relaxation (11 atoms, 200 k-points, 5 steps): 13 s on 16 vCPUs (AMD EPYC).", "r²SCAN single point with band energies (11 atoms, 225 k-points, bands at 88 k-points): 17 s on 16 vCPUs (AMD EPYC).", "Together these used 15 vCPU-minutes."]}}